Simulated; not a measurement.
{"formula": "La3Pd20Si6", "space_group": "Fm-3m", "property": "relaxed structure and formation energy", "method": {"name": "r²SCAN", "program": "dft", "known_error": "On alloys and other crystals with few anions or none in our tests, it missed measured formation enthalpies by 0.05 eV per atom and volumes by 1.5% on average. Its competing phases and elements may have used any of our builds. Put on one zero, their energies agreed within 0.13 meV per atom in nine of ten, but about one magnetic run in fifty ended in another state."}, "notes": ["A learned potential took the relaxation's first steps, and DFT finished it. No distortion of lower symmetry was looked for, except any that an order of spins or orbitals brings, so the crystal may be unstable against one.", "The hull is built from a list of measured and predicted phases of these elements, in the same method. Most of those were relaxed by a learned potential and then loosely by DFT, which in a few left the potential's cell as it was.", "In our tests the cohesive energies of 22 transition metals missed by 0.4 eV per atom on average, and a compound carries its elements' errors in proportion.", "The states at the Fermi level are averaged over about 0.1 eV.", "A label such as La1 counts that element's sites, in the structure's order.", "The formation energy is relative to double hcp La, fcc Pd (ferromagnetic in r²SCAN, unlike the real metal; the moments lower that metal by about 10 meV per Pd atom) and diamond Si.", "Our list of phases has no other structure of this formula, so none was compared.", "The relaxed crystal is itself among the listed phases, one from the Materials Project."], "structure": {"cell": {"a": 12.36}, "sites": [["La", "4a", 0, 0, 0], ["La", "8c", 0.25, 0.25, 0.25], ["Pd", "32f", 0.3859, 0.3859, 0.3859], ["Pd", "48h", 0, 0.1738, 0.1738], ["Si", "24e", 0.2675, 0, 0]], "relaxed_in": "r²SCAN", "before_relaxation": {"source": "a calculated one from the Materials Project", "space_group": "Fm-3m", "cell": {"a": 12.37}, "sites": [["La", "4a", 0, 0, 0], ["La", "8c", 0.25, 0.25, 0.25], ["Pd", "32f", 0.3859, 0.3859, 0.3859], ["Pd", "48h", 0, 0.1738, 0.1738], ["Si", "24e", 0.2675, 0, 0]]}}, "values": {"formation_energy_eV_per_atom": -0.812, "energy_above_hull_meV_per_atom": 0, "cohesive_energy_eV_per_atom": 5.01, "band_gap_eV": 0.0, "states_at_fermi_level_per_eV_per_atom": 0.38, "unenhanced_sommerfeld_coefficient_mJ_per_K2_per_mol_of_atoms": 0.9, "density_g_per_cm3": 9.54, "volume_Å3_per_atom": 16.28, "magnetic_order": "none", "dimensions_of_bonding": 3, "is_polar": false, "nearest_neighbours_Å": {"Pd–Si": 2.44, "La–Pd": 2.91}, "neighbours": {"La1": "12 Pd at 3.04 Å and 6 Si at 3.31 Å", "La2": "16 Pd (4 at 2.91 and 12 at 3.37 Å)", "Pd1": "3 Si at 2.47 Å, 9 Pd (3 at 2.82 and 6 at 3.07 Å) and 1 La at 2.91 Å", "Pd2": "2 Si at 2.44 Å, 9 Pd (1 at 2.67, 4 at 3.04 and 4 at 3.07 Å) and 3 La (1 at 3.04 and 2 at 3.37 Å)", "Si": "8 Pd (4 at 2.44 and 4 at 2.47 Å) and 1 La at 3.31 Å"}, "lowest_mixture_of_other_formulas": [{"formula": "La2Pd21Si6", "space_group": "Fm-3m", "share_of_atoms": 0.714, "formation_energy_eV_per_atom": -0.736, "structure_is_by_analogy": true}, {"formula": "LaPd3Si", "space_group": "P4mm", "share_of_atoms": 0.271, "formation_energy_eV_per_atom": -0.915, "structure_is_by_analogy": true}, {"formula": "Pd2Si", "space_group": "P-62m", "share_of_atoms": 0.015, "formation_energy_eV_per_atom": -0.683, "structure_is_from": "the Materials Project"}], "energy_above_that_mixture_meV_per_atom": -28}, "notes_on_the_results": {"notes": ["No lower state came from starting with parallel spins."]}, "run_times": {"relaxation_and_ground_state": ["The learned potential PET-MAD, first guess at the structure, which DFT may not use (29 atoms): 10 s on 4 vCPUs (Intel Xeon).", "r²SCAN single point, 4 runs (29 atoms): from 16 s (4×4×4 k-mesh, light settings) to 37 s (4×4×4 k-mesh, spin-polarised, light settings) on 4 vCPUs (Intel Xeon), summing to 1.8 min.", "r²SCAN single point (29 atoms, 6×6×6 k-mesh): 17 s on 16 vCPUs (Intel Xeon).", "r²SCAN relaxation (29 atoms, 5×5×5 k-mesh, 4 steps): 19 s on 16 vCPUs (Intel Xeon).", "r²SCAN single point with band energies (29 atoms, 5×5×5 k-mesh, bands at 32 k-points): 22 s on 16 vCPUs (Intel Xeon).", "Together these used 23 vCPU-minutes."]}}